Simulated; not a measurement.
{"material": "amorphous B₆₆C₃₄ at 2.868 g/cm³", "family": "covalent amorphous films", "design": {"base": "B", "second": "C", "second_percent": 34, "third": null, "third_percent": 0, "fourth": null, "fourth_percent": 0, "packing": 104}, "nominal_atomic_percent": {"B": 66.0, "C": 34.0}, "method": "One cell of this glass, which learned potentials quenched from the melt and DFT then relaxed. One cell's values scatter about the glass's. Springs hindered gas molecules from forming while it was hot, and where there is Si they also hinder any O from bonding to C or H. The density is an input. So fast a quench leaves far more dangling bonds than a real film has, and the composition may really crystallise or unmix. VASP then calculated the cells in r²SCAN+rVV10 at one k-point, without spin. A cell counts as relaxed if no force is over 0.15 eV/Å. A learned potential proposes how the ions follow a strain or a field, and directions in which it slides are pinned. That can leave one cell's modulus a fifth too high. The moduli are Voigt's averages, an upper bound. Neighbours are counted within 0.4 Å of the sum of their covalent radii but not across four-membered rings, and their means are over the atoms other than hydrogen. The mean bond length averages each kind of bond's median, and leaves out bonds to hydrogen. The formation energy is from the elements' crystals and molecules, whose runs had their own cutoff and k-meshes, with no correction. The electrons' responses are plain r²SCAN's. The spectrum is of independent electrons on a finer mesh, with the empty bands raised by HSE06's shift. The index is at 633 nm, from ε∞ in a finite field, with that spectrum's dispersion. A defect's absorption can pull a cell's index below √ε∞.", "check_against_measurements": {"summary": "Against measurements on deposited films, at their measured densities, this method's mean error, and its root-mean-square error in a change, were: Young's modulus 15% high and 31% (9 cases, and 4 with no value); index 31% high and 76% (10 cases, and 7 with no value); dielectric constant κ 4% low and 23% (13 cases, and 1 with no value). Over amorphous materials of all sorts, they were 1% high and 2% for 50 bond lengths, and 1% high and 13% for 53 coordination numbers. The index did no better than predicting no change. No formation energy or thermal conductivity was compared.", "properties": {"Young's modulus": {"bar": "missed, with an error in a change of 31%, against a bar of 22% and 143% for predicting no change", "least_change_taken_as_resolved": "37%"}, "dielectric constant κ": {"bar": "missed, with an error in a change of 23%, against a bar of 15% and 40% for predicting no change", "least_change_taken_as_resolved": "27%"}, "mean bond length": {"bar": "missed, with an error in a change of 2.7% among films, against a bar of 2% and 22% for predicting no change", "least_change_taken_as_resolved": "4%"}, "mean coordination number": {"bar": "missed, with an error in a change of 13% (15% among films), against a bar of 10% and 69% for predicting no change", "least_change_taken_as_resolved": "17%"}}, "failed": {"refractive index": "an error in a change of 76%, against a bar of 3.5% and 18% for predicting no change"}}, "atoms_in_the_cell": {"B": 66, "C": 34}, "density_g_per_cm3": 2.868, "youngs_modulus_gpa": 479.544, "mean_coordination": 4.9, "mean_bond_length_angstrom": 1.672, "formation_energy_ev_per_atom": 0.366, "pressure_gpa": 18.373, "bulk_modulus_gpa": 308.259, "shear_modulus_gpa": 193.251, "failures": [], "structure_from_the_learned_potential": {"cubic_cell_side_angstrom": 8.66, "positions_angstrom": {"B": [[0.683, 2.735, 7.654], [6.964, 7.238, 8.496], [5.753, 2.462, 6.23], [5.338, 2.513, 0.412], [7.306, 2.476, 5.456], [3.208, 3.171, 0.405], [6.672, 1.392, 0.723], [2.203, 4.689, 0.003], [3.833, 0.057, 3.799], [4.652, 3.1, 5.13], [2.582, 2.946, 6.218], [2.08, 5.253, 3.128], [3.263, 4.077, 7.422], [2.21, 6.471, 8.278], [5.39, 7.246, 7.569], [6.215, 5.654, 1.055], [7.71, 1.575, 8.026], [1.187, 0.195, 0.158], [0.908, 5.462, 4.732], [6.909, 5.683, 5.594], [0.3, 5.49, 1.88], [3.879, 7.024, 8.606], [3.801, 6.228, 5.516], [7.121, 2.999, 2.583], [5.741, 4.408, 2.138], [7.165, 3.296, 6.988], [4.369, 4.595, 4.278], [0.007, 1.707, 2.375], [4.554, 5.145, 1.079], [1.368, 7.806, 5.898], [1.434, 0.925, 1.738], [6.436, 7.943, 4.083], [8.097, 5.884, 3.864], [2.149, 6.654, 4.91], [3.727, 2.385, 2.421], [5.138, 0.827, 0.245], [3.052, 5.89, 1.041], [4.395, 0.073, 5.986], [2.168, 1.141, 7.636], [6.895, 2.981, 0.002], [1.14, 2.634, 1.418], [2.15, 8.534, 4.357], [1.909, 5.263, 7.072], [7.317, 3.538, 4.184], [6.355, 0.252, 7.82], [0.093, 3.337, 3.325], [6.482, 0.922, 5.049], [4.219, 4.601, 5.979], [2.669, 0.673, 0.625], [0.235, 2.613, 5.02], [8.11, 5.479, 8.01], [3.125, 7.206, 3.54], [5.278, 5.787, 8.285], [5.155, 6.768, 3.669], [5.773, 7.644, 2.255], [0.037, 0.185, 4.128], [2.602, 0.109, 6.42], [7.166, 4.142, 1.171], [1.316, 2.243, 3.7], [4.677, 1.906, 7.555], [8.403, 0.442, 6.626], [2.587, 6.921, 6.623], [6.003, 2.51, 4.374], [0.025, 6.999, 5.087], [6.026, 1.023, 3.346], [8.204, 7.201, 2.248]], "C": [[5.581, 0.909, 6.505], [5.644, 3.312, 7.624], [1.202, 0.74, 3.31], [2.718, 2.864, 3.808], [0.709, 4.715, 6.152], [3.211, 2.423, 7.578], [8.113, 1.114, 5.273], [7.937, 7.55, 3.745], [8.544, 4.71, 0.639], [4.762, 0.016, 1.725], [0.57, 4.825, 3.256], [3.346, 0.782, 5.087], [5.577, 5.193, 3.51], [1.026, 3.261, 6.199], [3.902, 8.438, 0.64], [0.907, 3.69, 0.295], [3.059, 4.181, 3.586], [0.507, 1.177, 7.802], [2.31, 6.549, 2.257], [5.982, 6.986, 5.252], [0.925, 6.95, 1.642], [4.859, 4.561, 7.408], [6.9, 7.073, 1.403], [0.965, 7.32, 0.162], [8.581, 7.577, 6.547], [7.144, 1.448, 2.226], [2.583, 2.049, 1.409], [7.761, 4.816, 6.684], [4.55, 3.462, 1.389], [3.335, 2.27, 5.016], [8.443, 6.96, 7.905], [4.876, 7.284, 6.105], [6.854, 5.003, 4.238], [4.525, 0.982, 2.797]]}}, "structure_relaxed_by_dft": {"cubic_cell_side_angstrom": 8.66, "positions_angstrom": {"B": [[0.632, 2.754, 7.674], [6.99, 7.268, 8.493], [5.74, 2.507, 6.233], [5.326, 2.473, 0.398], [7.316, 2.468, 5.487], [3.13, 3.147, 0.379], [6.638, 1.336, 0.727], [2.189, 4.666, 8.658], [3.783, 0.14, 3.775], [4.683, 3.132, 5.141], [2.535, 2.961, 6.227], [2.062, 5.348, 3.231], [3.254, 4.086, 7.401], [2.214, 6.426, 8.28], [5.414, 7.266, 7.646], [6.245, 5.639, 1.124], [7.682, 1.509, 8.021], [1.175, 0.205, 0.139], [0.928, 5.45, 4.735], [6.903, 5.688, 5.567], [0.397, 5.552, 1.823], [3.805, 7.126, 8.467], [3.89, 6.246, 5.503], [7.034, 2.942, 2.653], [5.845, 4.252, 2.131], [7.151, 3.335, 6.985], [4.406, 4.605, 4.279], [0.02, 1.567, 2.383], [4.44, 4.942, 1.107], [1.4, 7.685, 5.827], [1.468, 0.944, 1.736], [6.421, 7.933, 4.071], [8.106, 5.9, 3.881], [2.285, 6.559, 4.864], [3.739, 2.41, 2.415], [5.125, 0.798, 0.232], [3.089, 5.878, 1.044], [4.489, 0.09, 5.928], [2.145, 1.155, 7.591], [6.908, 2.925, 8.653], [1.109, 2.667, 1.503], [2.175, 8.497, 4.374], [1.895, 5.222, 7.065], [7.355, 3.533, 4.192], [6.372, 0.251, 7.875], [0.093, 3.37, 3.257], [6.47, 0.933, 5.04], [4.329, 4.639, 6.007], [2.662, 0.74, 0.584], [0.201, 2.627, 4.992], [8.174, 5.483, 7.969], [3.215, 7.251, 3.508], [5.155, 5.819, 8.417], [5.104, 6.742, 3.647], [5.744, 7.629, 2.237], [8.616, 0.216, 4.009], [2.477, 0.145, 6.322], [7.209, 4.062, 1.139], [1.318, 2.276, 3.714], [4.651, 1.903, 7.535], [8.607, 0.407, 6.502], [2.619, 6.849, 6.634], [6.022, 2.54, 4.33], [8.615, 6.962, 5.112], [6.005, 1.018, 3.352], [8.23, 7.255, 2.225]], "C": [[5.601, 0.941, 6.547], [5.642, 3.32, 7.669], [1.236, 0.751, 3.316], [2.693, 2.915, 3.851], [0.666, 4.706, 6.15], [3.194, 2.42, 7.579], [8.128, 1.103, 5.216], [7.92, 7.536, 3.743], [8.514, 4.744, 0.662], [4.721, 8.652, 1.705], [0.551, 4.877, 3.221], [3.394, 0.816, 5.105], [5.602, 5.203, 3.439], [0.978, 3.238, 6.211], [3.834, 8.447, 0.638], [0.874, 3.676, 0.316], [3.06, 4.225, 3.62], [0.486, 1.184, 7.774], [2.365, 6.587, 2.257], [5.975, 6.968, 5.223], [0.949, 7.019, 1.642], [4.827, 4.575, 7.488], [6.911, 7.046, 1.41], [1.007, 7.332, 0.128], [8.6, 7.556, 6.518], [7.145, 1.378, 2.242], [2.561, 2.097, 1.444], [7.751, 4.821, 6.665], [4.577, 3.388, 1.413], [3.351, 2.32, 5.051], [8.447, 6.973, 7.902], [4.928, 7.298, 6.151], [6.869, 4.992, 4.213], [4.521, 1.02, 2.775]]}}, "run_times": ["melt and quenches on learned NEPs in LAMMPS, and an anneal on PET-MAD-S 1.6, 6 runs (100 atoms): 3,199 to 5,003 s each on 4 vCPUs (AMD EPYC, Intel Xeon).", "r²SCAN+rVV10 relaxation in VASP, 6 runs (100 atoms): 205 to 991 s each on 16 vCPUs (AMD EPYC, Intel Xeon).", "r²SCAN response to a field in VASP, 3 runs (100 atoms): 865 to 2,111 s each on 16 vCPUs (AMD EPYC).", "r²SCAN+rVV10 force constants in VASP, 3 runs (100 atoms): 603 to 702 s each on 16 vCPUs (AMD EPYC, Intel Xeon).", "r²SCAN+rVV10 elastic constants in VASP, with no result, 2 runs: 227 to 391 s each on 16 vCPUs (AMD EPYC, Intel Xeon).", "HSE06 levels in VASP, 4 runs (100 atoms): 37 to 80 s each on 16 vCPUs (AMD EPYC, Intel Xeon).", "r²SCAN optical spectrum in VASP, 4 runs (100 atoms): 147 to 172 s each on 16 vCPUs (AMD EPYC).", "r²SCAN response to a field in VASP, with no result: 2,535 s on 16 vCPUs (AMD EPYC).", "r²SCAN+rVV10 elastic constants in VASP, 4 runs (100 atoms): 233 to 1,459 s each on 16 vCPUs (AMD EPYC, Intel Xeon)."]}